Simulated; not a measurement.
{"formula": "In2O3", "space_group": "R-3c", "property": "point defect", "of": {"defect": "Zn on In's site"}, "method": {"name": "r²SCAN supercell at one k-point, searched from several starting structures in PBEsol, corrected for its size, and set against HSE06's band edges", "program": "VASP 6.6.1, with our DFT code for the band edges and the permittivity, and pydefect 0.10.1 for the correction", "known_error": "Twenty-four acceptors' levels were 0.26 eV from measured ones on average, and mostly too deep; formation energies were 0.5 eV off for Schottky and Frenkel pairs, nearly all in halides, and a like calculation of neutral oxygen vacancies was 0.8 eV off."}, "notes": ["Charges from +1 to −1 were calculated, in a supercell of 60 atoms whose images lie 9.7 Å apart. There, at one mean-value k-point, away from Γ, VASP relaxed nine defect structures with PBEsol, and then, with r²SCAN, the best at each charge that the defect held. A relaxation stops, often at its first step in the second functional, once it is predicted to gain under 4 meV more in the first or 8 meV in the second, and that gain is counted. One that runs out of steps may have up to 50 meV left. The size correction (after Kumagai and Oba) uses a static permittivity of 11.1 to 14.0 by axis.", "O₂ is taken as no richer than at 1000 K and 1 bar, and all else is at 0 K.", "The remaining notes are on the crystal's structure and ground state.", "The measured crystal that matches it was made under high pressure, and may be only metastable at normal pressure.", "A real form can lie above another if it is made at high pressure or temperature. DFT can also misrank two forms, as r²SCAN puts rutile above anatase, and hcp Co above bcc.", "The gap of an oxide of Zn, Cd, In or tetravalent Sn in r²SCAN is often half the real one."], "caution": "Some of these results are doubtful; see the notes after them.", "structure": {"cell": {"a": 5.508, "c": 14.561}, "sites": [["In", "12c", 0, 0, 0.143], ["O", "18e", 0.2966, 0, 0.25]], "relaxed_in": "r²SCAN", "starting_structure": "a measured one from the Crystallography Open Database"}, "values": {"host_band_gap_eV": 2.74, "stable_charges": [0, -1], "transition_levels": [{"charges": "0/-1", "above_valence_band_eV": 1.17, "below_conduction_band_eV": 1.57}], "formation_energy_with_fermi_level_at_valence_band_top_eV": {"+1": 2.37, "0": 2.1, "-1": 3.27}, "formation_energy_with_fermi_level_in_mid_gap_eV": 1.9, "growth_for_these_energies": {"favours_the_defect": "most", "chemical_potentials_from_elements_at_0_K_eV": {"Zn": -2.17, "In": -2.92}, "in_equilibrium_with": ["O₂ gas at 1000 K and 1 bar", "solid ZnO from the Materials Project"]}, "unpaired_electrons": {"0": 1, "-1": 0}}, "ground_state": {"method": "r²SCAN", "program": "our DFT code", "energy_above_hull_meV_per_atom": 21, "magnetic_order": "none"}, "notes_on_the_results": {"notes": ["Aligned by the mean electrostatic potential, HSE06's valence-band top lies 0.75 eV below r²SCAN's, and its conduction-band bottom 0.17 eV above r²SCAN's, whose gap is 1.81 eV with the supercell's settings. Unless it is said below, a deep level stays put while those edges move, so its depth changes by that edge's shift.", "No positive state was found to be stable in the gap (though the crossing (+1/0) lies only 0.27 eV inside the valence band).", "At a charge of −1, it has 6 O at 2.06 to 2.30 Å, where In had 6 O at 2.13 to 2.26 Å. At a charge of 0, with one unpaired electron and 72% of the atoms' spin on six O and one Zn, it has 6 O at 2.04 to 2.23 Å, where In had 6 O at 2.13 to 2.26 Å.", "At a charge of +1 it or the atoms near it can rearrange, but the best such structure that was found misses being stable by 0.27 eV where it comes nearest: it has 4 O at 1.89 to 2.03 Å, where In had 6 O at 2.13 to 2.26 Å (of which 2 O are now 2.60 to 2.78 Å away), and lies 0.5 Å off the site, and one O atom has moved 1.5 Å off its site.", "The following capture's numbers are only for information, and aren't settled, since its level may in truth be shallow. At a charge of 0 the defect can capture an electron from the conduction-band bottom, which frees 1.57 eV. The atoms then move, by 1.1 amu^½ Å in mass-weighted distance, and give 0.45 eV to phonons, so the emission peaks at 1.12 eV. Of that relaxation, 0.28 eV is the correction for the cell's size, mostly for the ions' polarisation beyond it. The motion and its forces are only those within the cell. By the forces that set off that motion, the phonons' mean energy is 58 meV, and so the Huang–Rhys factor is 7.8. That makes the band 0.38 eV wide at half its height in the cold, and 0.42 eV at 300 K. The two states' parabolas cross 0.69 eV up, which is the classical barrier to capture without light. Any error in HSE06's gap passes into these energies.", "The depth of the level (0/−1) is nearly all the valence-band top's move to HSE06's and the size correction, so it may in truth be shallow. Only the nearest neighbours are listed, so longer bonds may be left out. HSE06 often makes so wide a gap too narrow, by a few tenths of an eV or, in the widest, by over 2 eV, so levels may lie further from one edge or both than is given, and one just inside the true gap may be missed. The edges' error also passes into the formation energies of charged states, and of those with a shallow or localised carrier.", "The remaining notes are on the crystal's structure and ground state.", "The crystal lies 21 meV per atom above another structure of this formula, a measured one (COD 2310009) in space group Ia-3."]}, "run_times": {"this_property": ["Our DFT code, r²SCAN single point (10 atoms, 4×4×4 k-mesh): 6 s on 4 vCPUs (Intel Xeon Platinum 8488C).", "Our DFT code, HSE06 single point with band energies, 2 runs (10 atoms, 4×4×4 k-mesh, bands at 1 k-point): 9 to 13 s each on 16 vCPUs (AMD EPYC).", "Our DFT code, r²SCAN single point with band energies (10 atoms, 196 k-points, bands at 4 k-points): 11 s on 4 vCPUs (Intel Xeon).", "Our DFT code, r²SCAN DFPT Γ-point phonons, permittivity and Born charges with their ground state (10 atoms, 5×5×5 k-mesh, further k-points of its own for the field's response): 52 s on 4 vCPUs (Intel Xeon 6975P-C).", "pydefect, finite-size charge corrections, 18 runs: 2 to 3 s each on 4 vCPUs, summing to 37 s.", "Its runs, timed or not, include those on the perfect crystal, and any on an element, but not those behind its hull of competing phases."]}}